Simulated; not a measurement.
{"formula": "La6Si2Bi", "space_group": "Immm", "property": "orbital make-up of the electronic states", "method": {"name": "r²SCAN, with Löwdin's projections of the states", "program": "our DFT code", "known_error": "In our tests on 61 crystals, our DFT code and VASP agreed within 0.05 eV on a centre and 1 point on a share nine times in ten, but another choice of orbitals often changes a share by 10 to 60% of itself, and typically moves a centre by 0.1 eV, or by 0.3 for an early metal's d and 0.7 for a metal's p."}, "notes": ["Our DFT code projects the states on free atoms' orbitals, made orthogonal by Löwdin's method, and our own script averages over energy, so counts and shares are approximate.", "A shell's centre is the mean energy of the middle 80% of its filled states, over all its element's atoms, and its marks are the means around their 10% and 90% points. Its count includes its share of the bonds, so a formally empty shell has one too.", "Energies are from the Fermi level, and states are counted down to −12 eV, or −17 for La 5d, Si 3p, Bi 6s and Bi 6p. A shell may have gaps between its marks, so its centre is a mean and needn't be a level. Weight in a distant band can pull a mark far out, and the centre too.", "Densities of states are of both spins, and are converged to about 5%, except beside narrow peaks and in dips. Those at the Fermi level are averaged over about 0.1 eV, so beside a steep edge they take in its tail.", "The rest of the states lies in shells that aren't named, such as most elements' outer s, or in no orbital, as between the atoms. Most metals' empty p shells aren't projected on, so their neighbours' counts and shares take in part of that weight.", "The d shell of La is wide enough to take in part of the neighbours' states, so its weight in the filled states and at the Fermi level can be too high.", "The f shell of La is empty in the free atom, so its count is mixed in from other states, and its weight in the filled states and at the Fermi level depends much on the projection.", "These states are calculated without spin–orbit coupling, which would split Bi 6p."], "caution": "The crystal's structure or ground state is in some doubt; see the notes after the results.", "structure": {"cell": {"a": 9.891, "b": 10.285, "c": 11.105}, "sites": [["La", "8l", 0, 0.2888, 0.2387], ["La", "8m", 0.2071, 0, 0.1834], ["La", "8n", 0.2799, 0.3059, 0], ["Si", "4g", 0, 0.1177, 0], ["Si", "4i", 0, 0, 0.3909], ["Bi", "2b", 0, 0.5, 0.5], ["Bi", "2d", 0.5, 0, 0.5]], "relaxed_in": "r²SCAN", "starting_structure": "a calculated one from the Alexandria database"}, "values": {"filled_shells": {"La 5d": {"electrons_per_atom": 2.2, "centre_eV": -1.41, "lower_mark_eV": -4.4, "upper_mark_eV": -0.2}, "La 4f": {"electrons_per_atom": 0.1, "centre_eV": -1.23, "lower_mark_eV": -3.4, "upper_mark_eV": -0.2}, "Si 3p": {"electrons_per_atom": 2.8, "centre_eV": -2.17, "lower_mark_eV": -4.3, "upper_mark_eV": -1.0}, "Bi 6s": {"electrons_per_atom": 1.6, "centre_eV": -10.97, "lower_mark_eV": -11.1, "upper_mark_eV": -10.7}, "Bi 6p": {"electrons_per_atom": 3.6, "centre_eV": -2.6, "lower_mark_eV": -3.3, "upper_mark_eV": -1.6}}, "states_at_the_fermi_level_per_eV_per_atom": 0.71, "mean_states_per_eV_per_atom_in_ranges_from_the_fermi_level": {"−1.5 to 0 eV": 0.85, "−0.3 to 0 eV": 0.8, "0 to 0.3 eV": 0.9, "0 to 1.5 eV": 1.27}, "shares_at_the_fermi_level_percent": {"La 5d": 78, "La 4f": 7, "Si 3p": 4, "Bi 6p": 1, "the rest": 9}, "states_at_the_fermi_level_per_eV_per_atom_of_its_element": {"La 5d": 0.83, "La 4f": 0.077, "Si 3p": 0.14, "Bi 6s": 0.007, "Bi 6p": 0.083}}, "ground_state": {"method": "r²SCAN", "program": "our DFT code", "energy_above_hull_meV_per_atom": 47, "magnetic_order": "ferromagnetic", "kind_of_order_is_decided_in_this_method": false}, "notes_on_the_results": {"notes": ["Within 1.5 eV of the Fermi level the density of states, per eV and atom and averaged over about 0.1 eV, is highest (2.32) at the upper end of that range. Within 1.5 eV of the Fermi level it is lowest (0.54) at −0.95 eV.", "The remaining notes are on the crystal's structure and ground state.", "The magnetic order is undecided, since the lowest states are too close to rank with confidence. DFT often gives a metal weak moments that the real one lacks, so this one's may not be real."]}, "run_times": {"this_property": ["Our DFT code, r²SCAN single point with density of states, 2 runs (18 atoms, 5×5×5 k-mesh, 9×9×9 k-mesh for the density of states, spin-polarised): 4.2 to 4.6 min each on 16 vCPUs (AMD EPYC)."]}}